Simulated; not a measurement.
{"molecule": "Zn(CH2SiMe3)Cl", "what": "The cross section and rate for the ionisation of chloro(trimethylsilylmethyl)zinc by electrons, with its polarisability, in the gas", "formula": "C4H11ClSiZn", "ligands": {"CH2SiMe3": "trimethylsilylmethyl"}, "about": "Each species is calculated as one molecule in vacuum, in its lowest form found. Molecules are chosen to fill series, and some have never been made.", "series": ["The ions of ZnClX, in the gas"], "method": {"structure": "The lowest form found of the neutral, a singlet, from starts that the learned potential OrbMol-v2 proposed. It was relaxed in ωB97X-D3(BJ), in PySCF.", "cross_section": "The binary-encounter-Bethe (BEB) model of Kim and Rudd (Phys. Rev. A 50, 3954), a formula with no fitted constant, on the binding and kinetic energies of Hartree–Fock orbitals from PySCF 2.15.1. Those are in def2-TZVP. The level with the largest share (97%) of the orbital that ωB97X-D3(BJ)'s ion lacks is moved to ωB97M-V's vertical ionisation energy, as is any that lies above that, and the others keep Hartree–Fock's energies, which are often too deep. The rates depend strongly on those levels, so they're rougher than the peak. It's the total over all the ions that a collision gives, but leaves out excitation followed by autoionisation. Orbitals of like energies are listed together. Atoms beyond Ne have that basis uncontracted, and SBKJC core potentials, after Huo and Kim (Chem. Phys. Lett. 319, 576). Ionisation from those cores is left out.", "on_G₀W₀'s_levels": "The same sum, on ωB97X-D3(BJ)'s orbitals in that basis, with their binding energies from PySCF's G₀W₀ (density-fitted, by analytic continuation), and with no level moved. Each estimates a band of the photoelectron spectrum, without spin–orbit coupling, though beyond about 20 eV a real band often breaks up into satellites. Levels that DFT puts deeper than 40 eV only keep DFT's energies, and are marked so. A level's make-up is Löwdin's, in the free atoms' orbitals.", "dipole_and_polarisability": "ωB97M-V without its VV10 term, in PySCF, with all electrons in x2c-TZVPPall and diffuse functions. The polarisability is the electronic part alone, from the dipole in small static fields."}, "checks_against_measurements": ["On 13 measured peak cross sections of main-group molecules (etchants, CO2 and halides of Si, Ga, Ge and Sn), BEB on Hartree–Fock's levels is off by a mean of 1.54 Å² (20.6%), and it misses the limits that were set beforehand (20% in values, 50% in their differences, and 85% of those with the right sign). Its mean signed error is -9.8%, and its largest is 3.71 Å². Its differences between related molecules are 38% off, and 10 of the 11 that are clearly not zero have the right sign. On those 13, BEB on G₀W₀'s levels is off by 22.7%, and misses the limits too. On 7 more (alcohols, oxides of nitrogen and C2H2), which are too few to judge, the two are off by 12.5% and 20.6%, or 16.1% and 19.5% with a rough value for SiMe4.", "The rates, and the cross sections away from the peak, aren't checked.", "On 240 measured photoelectron bands up to 20 eV, of 50 small closed-shell molecules with no metal (matched in order), G₀W₀ is off by a mean of 0.24 eV (1.6%) and at most 1.0 eV, which passes the limit of 3% that was set beforehand. On 58 measured first bands of closed shells, many with heavy atoms, G₀W₀ is off by a mean of 0.15 eV (1.3%) and at most 0.5 eV, which passes the limit of 3% that was set beforehand. Radicals' aren't checked.", "On 16 measured polarisabilities (of hydrides, halides, three metallocenes and OsO4), ωB97M-V is off by a mean of 0.31 Å³ (3.6%), which passes the limit of 6% that was set beforehand, as do its trends. It had no case like this one, so this counts as unchecked."], "vertical_ionisation_energy_eV": {"ωB97M-V": 9.89, "PBE0-D3(BJ)": 9.63, "r²SCAN-D4": 9.46, "B2GP-PLYP-D3(BJ)": 9.88}, "Hartree–Fock_orbitals_[binding_eV,kinetic_eV,electrons]": [[10.5, 29.7, 2, "moved to the ionisation energy"], [11.7, 29.6, 4], [11.9, 25.5, 4], [12.5, 28.2, 2], [13.5, 32.5, 2], [14.5, 27.0, 4], [14.8, 25.6, 2], [15.1, 25.4, 2], [15.5, 23.9, 6], [17.1, 22.6, 2], [21.8, 260.2, 2], [22.4, 299.6, 8], [24.8, 49.5, 2], [25.2, 33.0, 4], [26.6, 28.0, 2], [28.6, 21.0, 2], [106.9, 151.2, 6], [159.1, 79.2, 2], [304.8, 435.9, 8]], "BEB_cross_section_Å²": {"10 eV": 0.0144, "12 eV": 0.365, "15 eV": 2.31, "20 eV": 7.02, "30 eV": 13.6, "50 eV": 18.9, "70 eV": 20.0, "100 eV": 19.4, "200 eV": 15.4, "500 eV": 9.2, "1000 eV": 5.66}, "its_peak": {"eV": 73, "Å²": 20.0}, "BEB_rate_coefficient_for_Maxwellian_electrons_m³_per_s": {"kT = 2 eV": {"value": 3.5e-16, "with_the_methods'_highest_and_lowest_ionisation_energies": [3.5e-16, 4e-16]}, "kT = 3 eV": {"value": 3.3e-15, "with_the_methods'_highest_and_lowest_ionisation_energies": [3.3e-15, 3.5e-15]}, "kT = 5 eV": {"value": 2.4e-14, "with_the_methods'_highest_and_lowest_ionisation_energies": [2.4e-14, 2.5e-14]}, "kT = 10 eV": {"value": 1.3e-13, "with_the_methods'_highest_and_lowest_ionisation_energies": [1.3e-13, 1.4e-13]}}, "on_G₀W₀'s_levels": {"G₀W₀_levels_[binding_eV,kinetic_eV,electrons,make-up]": [[10.1, 31.0, 2, "72% C 2p"], [10.9, 33.9, 2, "50% C 2p, 25% Cl 3p"], [11.0, 29.9, 2, "66% C 2p"], [11.3, 28.5, 4, "81% Cl 3p"], [11.8, 29.8, 2, "57% C 2p"], [12.8, 44.8, 2, "59% Cl 3p"], [13.7, 28.5, 4, "58% C 2p, 40% H 1s"], [14.1, 27.5, 4, "60% C 2p, 36% H 1s"], [14.6, 25.0, 4, "58% C 2p, 32% H 1s"], [14.6, 29.2, 2, "58% C 2p, 32% H 1s"], [15.7, 34.3, 2, "57% C 2p, 20% Si 3s"], [17.5, 269.9, 4, "89% Zn 3d"], [17.6, 298.9, 6, "98% Zn 3d"], [21.5, 38.8, 2, "53% C 2s, 30% H 1s"], [22.2, 33.8, 4, "51% C 2s, 37% H 1s"], [23.2, 27.5, 2, "48% C 2s, 30% H 1s"], [24.1, 18.3, 2, "91% Cl 3s"], [91.1, 150.5, 6, "100% Zn 3p", "DFT's"], [138.4, 78.8, 2, "99% Zn 3s", "DFT's"], [279.0, 435.5, 8, "99% C 1s", "DFT's"]], "BEB_cross_section_Å²": {"12 eV": 0.637, "15 eV": 3.06, "20 eV": 8.26, "30 eV": 15.5, "50 eV": 21.1, "70 eV": 22.1, "100 eV": 21.4, "200 eV": 17.0, "500 eV": 10.2, "1000 eV": 6.28}, "its_peak": {"eV": 72, "Å²": 22.1}, "BEB_rate_coefficient_for_Maxwellian_electrons_m³_per_s": {"kT = 2 eV": 4.5e-16, "kT = 3 eV": 4.1e-15, "kT = 5 eV": 2.9e-14, "kT = 10 eV": 1.5e-13}, "agreement": "Its first level, at 10.08 eV, is 2% above ωB97M-V's vertical ionisation energy. Its peak is 11% above that on Hartree–Fock's levels, and its rate at kT = 3 eV is 24% above theirs."}, "in_ωB97M-V": {"dipole_moment_D": 2.8, "mean_polarisability_Å³": 17.0}, "atoms_in_ωB97X-D3(BJ)_Å": "Zn 0.000 0.000 0.000; C 3.055 -1.430 -1.156; Si 2.204 -0.084 -2.148; C 2.637 -0.277 -3.961; C 2.791 1.591 -1.540; C 0.361 -0.211 -1.876; H 4.146 -1.409 -1.310; H 2.695 -2.430 -1.449; H 2.875 -1.313 -0.073; H 2.304 -1.255 -4.345; H 2.151 0.504 -4.568; H 3.724 -0.203 -4.123; H 2.611 1.717 -0.458; H 2.272 2.409 -2.064; H 3.873 1.718 -1.709; H -0.020 -1.190 -2.213; H -0.174 0.572 -2.440; Cl -0.312 0.239 2.070", "run_times": ["ωB97X-D3(BJ) relaxations of a neutral species, with its vibrations, and its single points in four functionals and with spin–orbit coupling, and its ions at that structure, its Hartree–Fock orbitals and its dipole in small fields, in PySCF (18 atoms): 960 s on 8 vCPUs (AMD EPYC).", "ωB97X-D3(BJ) single points of a neutral and its cation, with the neutral's Hartree–Fock orbitals and G0W0 levels, in PySCF (18 atoms): 120 s on 8 vCPUs (AMD EPYC)."]}